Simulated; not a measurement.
{"formula": "La2CrN3", "space_group": "C2/c", "property": "relaxed structure and formation energy", "method": {"name": "r²SCAN", "program": "dft", "known_error": "On magnetic metals in our tests, it missed measured formation enthalpies by 0.08 eV per atom and volumes by 2% on average. Its competing phases and elements may have used any of our builds. Put on one zero, their energies agreed within 0.13 meV per atom in nine of ten, but about one magnetic run in fifty ended in another state."}, "notes": ["A learned potential took the relaxation's first steps, and DFT finished it. No distortion of lower symmetry was looked for, except any that an order of spins or orbitals brings, so the crystal may be unstable against one.", "The hull is built from a list of measured and predicted phases of these elements, in the same method. Most of those were relaxed by a learned potential and then loosely by DFT, which in a few left the potential's cell as it was.", "In our tests the cohesive energies of 22 transition metals missed by 0.4 eV per atom on average, and a compound carries its elements' errors in proportion.", "The states at the Fermi level are averaged over about 0.1 eV.", "A label such as La1 counts that element's sites, in the structure's order.", "r²SCAN can give a metal moments that are too large, or that the real one lacks, and can choose the wrong order."], "caution": "Some of these results are doubtful; see the notes after them.", "values": {"formation_energy_eV_per_atom": -1.306, "energy_above_hull_meV_per_atom": 3, "cohesive_energy_eV_per_atom": 5.59, "band_gap_eV": 0.0, "states_at_fermi_level_per_eV_per_atom": 0.27, "unenhanced_sommerfeld_coefficient_mJ_per_K2_per_mol_of_atoms": 0.64, "density_g_per_cm3": 6.75, "volume_Å3_per_atom": 15.25, "magnetic_order": "antiferromagnetic", "kind_of_order_is_decided_in_this_method": true, "net_moment_μB_per_formula_unit": 0.0, "dimensions_of_bonding": 3, "is_polar": false, "nearest_neighbours_Å": {"Cr–N": 1.83, "La–N": 2.52}, "neighbours": {"La1": "7 N at 2.52 to 2.98 Å, 4 Cr at 3.17 to 3.57 Å and 9 La at 3.45 to 4.02 Å", "La2": "7 N at 2.54 to 2.86 Å, 4 Cr at 3.10 to 3.39 Å and 9 La at 3.55 to 4.02 Å", "Cr": "4 N at 1.83 to 1.94 Å, 1 Cr at 3.09 Å and 8 La at 3.10 to 3.57 Å [CrN₄ tetrahedron, angles 97 to 128°]", "N1": "2 Cr at 1.91 Å (108° apart) and 4 La (2 at 2.68 and 2 at 2.75 Å)", "N2": "2 Cr at 1.83 Å (178° apart) and 4 La (2 at 2.74 and 2 at 2.86 Å)", "N3 and N4": "1 Cr at 1.93 to 1.94 Å and 5 La at 2.52 to 2.98 Å"}, "lowest_mixture_of_other_formulas": [{"formula": "LaN", "space_group": "I4mm", "share_of_atoms": 0.667, "formation_energy_eV_per_atom": -1.531, "structure_is_from": "our own calculations"}, {"formula": "CrN", "space_group": "Fm-3m", "share_of_atoms": 0.333, "formation_energy_eV_per_atom": -0.862, "structure_is_from": "the Materials Project"}], "energy_above_that_mixture_meV_per_atom": 3}, "structure": {"cell": {"a": 5.495, "b": 11.027, "c": 12.104, "beta": 93.39}, "sites": [["La", "8f", 0.2325, 0.2045, 0.352], ["La", "8f", 0.243, 0.1058, 0.931], ["Cr", "8f", 0.2287, 0.4996, 0.8308], ["N", "4e", 0, 0.3991, 0.25], ["N", "4e", 0, 0.9975, 0.25], ["N", "8f", 0.1972, 0.3299, 0.8674], ["N", "8f", 0.2369, 0.0981, 0.5366]], "relaxed_in": "r²SCAN", "before_relaxation": {"source": "a calculated one from the Alexandria database", "space_group": "Cmce", "cell": {"a": 5.533, "b": 11.019, "c": 12.225}, "sites": [["La", "8f", 0, 0.0609, 0.1399], ["La", "8f", 0, 0.1425, 0.5753], ["Cr", "8f", 0, 0.2405, 0.3391], ["N", "8e", 0.25, 0.2652, 0.25], ["N", "8f", 0, 0.0756, 0.3702], ["N", "8f", 0, 0.1527, 0.9601]]}}, "notes_on_the_results": {"notes": ["The crystal's relaxation began in space group Cmce with 24 atoms in the primitive cell, and didn't keep that symmetry.", "Through its 7 N, La1 shares faces with 2 La, edges with 7 La and 3 Cr, and corners with 5 La and 3 Cr. Through its 7 N, La2 shares a face with 1 La, edges with 8 La and 4 Cr, and corners with 7 La and 1 Cr. Through its 4 N, Cr shares edges with 7 La, and corners with 4 La and 2 Cr (Cr–N–Cr 108 to 178°).", "The formation energy is relative to double hcp La, antiferromagnetic bcc Cr and N₂ molecules.", "The LaN in the mixture lies 12 meV per atom below a measured form, which is in space group Fm-3m (COD 1537959).", "Another structure of this formula, one from Alexandria in space group Cmce, lies 18 meV per atom above the crystal.", "Against the structure on which the magnetic orders were first compared, the lowest one's relaxation strains the crystal by up to 3.2% and shifts atoms by up to 0.61 Å."]}, "run_times": {"relaxation_and_ground_state": ["The learned potential PET-OMat, first guess at the structure, which DFT may not use (24 atoms): 8 s on 4 vCPUs (Intel Xeon).", "r²SCAN single point, 24 runs: from 21 s (24 atoms, 24 k-points, spin-polarised) to 5.0 min (24 atoms, 240 k-points, spin-polarised) on 4 vCPUs, summing to 33 min.", "r²SCAN single point, 13 runs (spin-polarised): from 20 s (24 atoms, 128 k-points, light settings) to 4.9 min (48 atoms, 160 k-points) on 16 vCPUs, summing to 17 min.", "r²SCAN single point, 4 runs (spin-polarised): from 4 s (24 atoms, 120 k-points, light settings) to 7 s (48 atoms, 160 k-points) on one H100 GPU, summing to 25 s.", "r²SCAN relaxation, 9 runs (spin-polarised): from 34 s (24 atoms, 147 k-points, 6 steps) to 6.6 min (48 atoms, 72 k-points, 7 steps) on 16 vCPUs, summing to 20 min.", "r²SCAN relaxation (48 atoms, 60 k-points, spin-polarised, 7 steps): 7 s on one H100 GPU.", "r²SCAN single point with band energies (24 atoms, 252 k-points, bands at 358 k-points, spin-polarised): 5.2 min on 16 vCPUs (AMD EPYC).", "Together these used 13 vCPU-hours and 32 s of an H100."]}}